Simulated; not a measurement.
{"formula": "NbMnSi", "space_group": "P-62m", "property": "magnetic ground state among collinear orders", "method": {"name": "r²SCAN", "program": "dft", "known_error": "On metals of V to Ni other than oxides and halides in our tests, it told rightly whether a magnet has a net moment or is an antiferromagnet in 82 of 96, made strong magnets' net moments 14% too large on average, and gave moments to 13 of 22 that have no magnetic order."}, "notes": ["The moments are spins alone, and a site's is that within a sphere whose radius is about 0.4 of its atom's shortest bond.", "A label such as Si1 counts that element's sites, in the structure's order.", "A real form can lie above another if it is made at high pressure or temperature. DFT can also misrank two forms, as r²SCAN puts rutile above anatase, and hcp Co above bcc.", "r²SCAN can give a metal moments that are too large, or that the real one lacks, and can choose the wrong order."], "caution": "Some of these results are doubtful; see the notes after them.", "values": {"magnetic_order": "antiferromagnetic", "kind_of_order_is_decided_in_this_method": true, "net_moment_μB_per_formula_unit": 0.0, "site_moments_μB": {"Nb": [0.09, -0.09, 0.02, -0.02], "Mn": [2.81, -2.81], "Si1": [0.04, -0.04]}, "list_of_orders": [{"order": "the ground state's order (spins opposed in 2/3 of the Mn–Mn pairs at 2.77 Å, none at 3.63 Å, 2/3 at 4.30 Å and 2/3 at 6.47 Å)", "energy_meV_per_magnetic_atom": -61}, {"order": "spins opposed in 2/3 of the Mn–Mn pairs at 2.77 Å, none at 3.63 Å, 1/3 at 4.30 Å and 2/3 at 6.47 Å", "energy_meV_per_magnetic_atom": -54}, {"order": "spins opposed in 2/3 of the Mn–Mn pairs at 2.77 Å, none at 3.63 Å, 2/3 at 4.30 Å and none at 6.47 Å", "energy_meV_per_magnetic_atom": -50}, {"order": "spins opposed in none of the Mn–Mn pairs at 2.77 Å, none at 3.63 Å, 2/3 at 4.30 Å and 2/3 at 6.47 Å", "energy_meV_per_magnetic_atom": -47}, {"order": "parallel spins", "energy_meV_per_magnetic_atom": 0}]}, "structure": {"cell": {"a": 6.495, "c": 3.538}, "sites": [["Nb", "3f", 0.4112, 0, 0], ["Mn", "3g", 0.7503, 0, 0.5], ["Si", "1a", 0, 0, 0], ["Si", "2d", "1/3", "2/3", 0.5]], "relaxed_in": "r²SCAN", "starting_structure": "a measured one from the Crystallography Open Database"}, "ground_state": {"method": "r²SCAN", "program": "dft", "energy_above_hull_meV_per_atom": 11}, "notes_on_the_results": {"notes": ["By their coarse meshes of k-points, the list's energies can be several meV off.", "The crystal lies 11 meV per atom above another structure of this formula, one built by analogy with a form of NbFeSi, in space group Pnma.", "Spins are opposed in 2/3 of the Mn–Mn pairs at 2.81 Å and in none at 3.54 Å. The spins form alternating (100) layers, 1.4 to 2.8 Å apart.", "This is the lowest state found from ten collinear starts. The list's distances and energies, per Mn, are from rougher runs with fewer k-points, on the structure relaxed from parallel spins. With the two compared states relaxed and with the full k-points, this state lies 80 meV per Mn below parallel spins. The list leaves out further states, from −14.2 up.", "In its magnetic order, a distortion shifts atoms by up to 0.02 Å, which is averaged out in the structure that is given."]}}